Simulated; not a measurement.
{"formula": "Rb3AcBi2Se6", "space_group": "C2/m", "property": "orbital make-up of the electronic states", "method": {"name": "r²SCAN+rVV10, with Löwdin's projections of the states", "program": "our DFT code", "known_error": "In our tests on 61 crystals, our DFT code and VASP agreed within 0.05 eV on a centre and 1 point on a share nine times in ten, but another choice of orbitals often changes a share by 10 to 60% of itself, and typically moves a centre by 0.1 eV, or by 0.3 for an early metal's d and 0.7 for a metal's p."}, "notes": ["Our DFT code projects the states on free atoms' orbitals, made orthogonal by Löwdin's method, and our own script averages over energy, so counts and shares are approximate.", "A shell's centre is the mean energy of the middle 80% of its filled states, over all its element's atoms, and its marks are the means around their 10% and 90% points. Its count includes its share of the bonds, so a formally empty shell has one too.", "Energies are from the valence-band top, and states are counted down to −12 eV, or −17 for Rb 4p, Bi 6s, Bi 6p, Ac 6d and Se 4p. A shell may have gaps between its marks, so its centre is a mean and needn't be a level. Weight in a distant band can pull a mark far out, and the centre too.", "The shares of the highest filled and the lowest empty state are means over any states that are degenerate with them. Those within 0.3 eV can differ, since a flatter band nearby can outweigh that state.", "The rest of the states lies in shells that aren't named, such as most elements' outer s, or in no orbital, as between the atoms. Most metals' empty p shells aren't projected on, so their neighbours' counts and shares take in part of that weight.", "The d shell of Ac is wide enough to take in part of the neighbours' states, so its weight in the filled states can be too high.", "The f shell of Ac is empty in the free atom, so its count is mixed in from other states, and its weight in the filled states depends much on the projection.", "These states are calculated without spin–orbit coupling, which would split Bi 6p, Rb 4p and Se 4p.", "The remaining notes are on the crystal's structure and ground state.", "Without spin–orbit coupling, the gap in r²SCAN+rVV10 of a compound of Pb, Bi or Po can be far wider than the real one, as it is in PbTe and Bi₂Te₃.", "With spin–orbit coupling a gap in r²SCAN+rVV10 is usually too narrow, so it needn't be nearer the real one than the gap without."], "values": {"filled_shells": {"Rb 4p": {"electrons_per_atom": 6.0, "centre_eV": -10.32, "lower_mark_eV": -10.6, "upper_mark_eV": -10.2}, "Bi 6s": {"electrons_per_atom": 2.0, "centre_eV": -9.53, "lower_mark_eV": -12.4, "upper_mark_eV": -3.0}, "Bi 6p": {"electrons_per_atom": 2.2, "centre_eV": null, "lower_mark_eV": null, "upper_mark_eV": -1.8}, "Ac 6d": {"electrons_per_atom": 1.8, "centre_eV": null, "lower_mark_eV": null, "upper_mark_eV": -0.4}, "Ac 5f": {"electrons_per_atom": 0.5, "centre_eV": -2.57, "lower_mark_eV": -11.1, "upper_mark_eV": -0.2}, "Se 4p": {"electrons_per_atom": 4.8, "centre_eV": -1.21, "lower_mark_eV": -3.1, "upper_mark_eV": -0.3}}, "shares_within_0.3_eV_of_the_valence_band_top_percent": {"Se 4p": 81, "Bi 6s": 10, "Ac 6d": 4, "Ac 5f": 2, "the rest": 3}, "shares_within_0.3_eV_of_the_conduction_band_bottom_percent": {"Bi 6p": 54, "Se 4p": 22, "Ac 6d": 1, "Ac 5f": 1, "the rest": 21}, "shares_of_the_highest_filled_state_percent": {"Se 4p": 83, "Bi 6s": 12, "Ac 5f": 3, "the rest": 2}, "shares_of_the_lowest_empty_state_percent": {"Bi 6p": 51, "Se 4p": 22, "Ac 5f": 1, "the rest": 26}}, "structure": {"cell": {"a": 7.586, "b": 13.143, "c": 8.344, "beta": 107.69}, "sites": [["Rb", "2a", 0, 0, 0], ["Rb", "4g", 0, 0.3352, 0], ["Bi", "4h", 0, 0.1669, 0.5], ["Ac", "2d", 0, 0.5, 0.5], ["Se", "4i", 0.2229, 0, 0.7071], ["Se", "8j", 0.2425, 0.3267, 0.7076]], "relaxed_in": "r²SCAN+rVV10", "starting_structure": "a calculated one from the Alexandria database"}, "ground_state": {"method": "r²SCAN+rVV10", "program": "our DFT code", "energy_above_hull_meV_per_atom": 3, "magnetic_order": "none"}, "notes_on_the_results": {"notes": ["Part of Bi 6p lies far down, among the s bands, which pull its lower mark down to −9.2 eV, and can pull its centre too, which comes out at −3.05 eV, so neither is given as a value.", "Part of Ac 6d lies far down, among the s bands, which pull its lower mark down to −11.8 eV, and can pull its centre too, which comes out at −3.15 eV, so neither is given as a value.", "The highest energy at which Rb 4p holds most of the states is −10.01 eV, with no empty range between that and the next filled states."]}, "run_times": {"this_property": ["Our DFT code, r²SCAN+rVV10 single point with density of states (12 atoms, 4×4×4 k-mesh, 567-point k-mesh for the density of states): 44 s on 16 vCPUs (AMD EPYC)."]}}